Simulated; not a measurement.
{"material": "amorphous SiO₂/largely crystalline HfO₂ with an oxide layer of 50% Dy and 50% La", "family": "dipole layers between amorphous silica and largely crystalline hafnia", "design": {"dopant": "La", "codopant": "Dy", "share": 50}, "added_cations_1e14_per_cm2": {"Dy": 3.63, "La": 3.63}, "method": "Learned potentials made this structure. NEP89 quenched the two films, and PET-MAD relaxed them, and then, with every mass set to 25 u, melted the middle of the stack at 5000 K, held it at 3200 K for 4.5 ps, cooled it to 1400 K in 9 ps and then to 100 K, and relaxed it. r²SCAN in our DFT code at 500 eV (PAW, Γ point, dipole correction) then relaxed it for up to 12 steps, towards 0.12 eV/Å. Atoms tagged 0 stayed where the potentials put them, and those tagged 2 moved as one body. The undoped stacks' and crystalline oxides' values were calculated beforehand in our DFT code, with the same PAW files. A threshold shift is the vacuum step of a blank, which is the same stack with a layer of HfO₂, less this stack's. The learned potential is poor for open 4f shells, so it melted Y in place of Dy, and only the DFT relaxation tells the two apart. There Dy is trivalent, with its 4f electrons held in the core, so their levels are left out of the gap.", "check_against_measurements": "This method missed its check: for six elements, differences between mean shifts were 0.32 V off, where 0.25 was allowed and predicting no change gives 0.44. That supports a large change's direction, and not its size. The other quantities are unchecked. Measured with Dy alone, in other stacks: about −0.25 V from a 1 nm cap, of which an unknown share reached the interface (Van Elshocht et al., Journal of Vacuum Science and Technology B 27, 209, 2009).", "limits": "There is no silicon channel, gate metal or fixed charge, and the layer was put at the interface by hand. The potentials have no explicit long-range electrostatics. PET-MAD's energies favour large dipoles more than r²SCAN's do, so it probably exaggerates differences between layers. The slab's free faces can set its gap. The melt's height is fixed by an assumed volume for each oxide, which the added thickness mostly repeats.", "note": "This is one small glass. Its step scatters from glass to glass by 0.6 to 1.2 V, depending on the layer, so only the mean of many is a prediction. A state's shares are as our DFT code divides it among the atoms, and another division would give other shares.", "caution": "Some of these results are doubtful; see the notes after them.", "zero_of_the_shifts": "The blank only adds HfO₂ to HfO₂, which should shift nothing, yet its vacuum step lies 0.26 ± 0.05 V from that of the stack with no layer, for an unknown cause. So the zero of these shifts is unsure by about that much, and those from the blank were mostly more negative than the measured ones.", "threshold_shift_of_all_cells_V": {"mean": -0.479, "standard_error": 0.073, "cells": 128, "mean_from_the_stack_with_no_layer": -0.215}, "r2SCAN": {"vacuum_step_hafnia_less_silica_eV": -1.189, "slab_gap_eV": 4.279, "highest_filled_state_shares": {"O": 0.94, "Si": 0.0, "Hf": 0.04, "La": 0.01, "Dy": 0.0}, "lowest_empty_state_shares": {"O": 0.38, "Si": 0.0, "Hf": 0.45, "La": 0.15, "Dy": 0.03}, "threshold_shift_V": -0.434, "largest_force_left_eV_per_angstrom": 0.547, "dopants": {"Dy": {"effective_coordination_number": 5.07, "oxygen_bond_angstrom": 2.261, "share_of_its_oxygens_on_Si": 0.28, "share_of_its_oxygens_on_Hf": 0.67}, "La": {"effective_coordination_number": 5.82, "oxygen_bond_angstrom": 2.471, "share_of_its_oxygens_on_Si": 0.23, "share_of_its_oxygens_on_Hf": 0.77}}, "Si_O_Si_bridges": 44, "oxygens_on_one_Si": 8, "O_O_bonds": 0}, "structure_from_the_learned_potentials": {"cell_angstrom": [10.5, 10.5, 29.0], "elements": "O Si O Si O O O Si Si Si Si O O O O O O O Si O O O O O O O O Si Si O O O Si Si Si Si O O O O O Si O Si Si O O Si O O O Si Si Si O O Si O O O O O O O O O O Si Si O O Si O O O O Hf O Hf O Hf O O O O O O O Hf O O O O Hf O Hf Hf Hf Hf Hf O O O O O O O O Hf Hf O O O O O O O O Hf Hf O O Hf O Hf O O Hf O Hf O Hf O O Hf O Hf O Hf Hf O Hf O O La O O Dy La O Dy O O O La O O Dy O Dy O O La O", "tags": "11100011011101111000110011011101001011001111000111100000000100000100000112211211111112122112122122112222121111211122211212222222211211212212112211111111111111111111", "positions_angstrom": [[9.148, 7.291, 12.276], [4.708, 0.104, 12.885], [7.028, 2.06, 10.256], [8.991, 2.382, 6.262], [5.299, 9.043, 7.161], [9.316, 6.219, 5.176], [4.925, 9.133, 12.212], [0.01, 1.403, 10.654], [4.609, 7.704, 7.744], [0.402, 4.598, 10.257], [6.618, 2.207, 11.847], [3.31, 2.325, 10.216], [9.418, 9.768, 7.523], [10.31, 1.041, 12.242], [6.923, 5.625, 9.572], [5.497, 6.546, 11.549], [4.264, 5.143, 9.574], [3.86, 3.095, 8.049], [1.38, 1.75, 6.621], [6.755, 5.609, 5.168], [0.653, 5.826, 11.362], [4.89, 7.601, 9.323], [10.026, 8.776, 5.175], [5.055, 3.831, 5.909], [5.292, 3.139, 11.832], [9.251, 1.001, 9.644], [8.08, 2.36, 7.616], [5.45, 6.197, 9.978], [8.466, 7.597, 13.777], [6.831, 7.743, 13.518], [10.437, 7.407, 7.373], [0.037, 3.081, 10.76], [5.292, 5.45, 5.842], [2.692, 6.386, 6.193], [2.702, 1.091, 9.36], [8.342, 5.941, 8.801], [4.145, 7.125, 13.648], [9.6, 5.255, 9.536], [0.071, 2.704, 6.534], [8.96, 0.892, 5.557], [1.763, 4.411, 9.444], [3.716, 2.708, 11.754], [9.207, 8.962, 14.31], [0.011, 7.429, 11.366], [9.948, 10.167, 6.025], [8.339, 5.241, 7.361], [8.464, 3.611, 5.343], [7.756, 1.406, 8.954], [7.843, 2.783, 12.722], [1.181, 8.151, 12.19], [2.861, 3.872, 12.43], [4.161, 2.634, 6.527], [5.199, 0.071, 7.676], [8.218, 5.172, 5.742], [0.951, 0.298, 6.022], [2.693, 2.35, 5.855], [10.4, 7.28, 5.742], [2.547, 5.174, 7.286], [3.906, 0.121, 8.654], [10.29, 8.203, 9.897], [8.208, 7.57, 8.642], [5.4, 6.366, 7.209], [3.919, 6.022, 5.158], [6.625, 0.3, 8.383], [1.715, 1.569, 8.184], [3.589, 1.158, 12.318], [4.995, 1.237, 6.55], [9.597, 8.398, 8.373], [3.162, 4.442, 8.614], [3.12, 7.67, 7.087], [1.366, 6.71, 5.341], [5.38, 7.644, 12.742], [0.146, 5.83, 20.155], [1.823, 9.655, 23.837], [1.824, 6.157, 23.842], [0.138, 9.721, 20.072], [9.227, 4.288, 19.586], [1.821, 2.654, 23.838], [9.403, 0.91, 19.658], [0.244, 4.264, 18.021], [3.984, 1.111, 19.832], [2.9, 2.843, 19.841], [7.558, 8.279, 17.385], [8.244, 5.739, 18.698], [5.048, 7.846, 18.21], [4.228, 4.407, 21.828], [5.339, 9.697, 20.122], [9.477, 4.412, 21.827], [2.974, 7.905, 23.413], [2.843, 9.915, 19.554], [5.139, 9.65, 16.419], [9.481, 7.904, 21.828], [3.13, 4.654, 18.072], [2.97, 0.905, 23.41], [6.748, 0.907, 22.024], [1.682, 4.461, 19.568], [0.388, 9.655, 22.308], [5.638, 6.156, 22.312], [4.613, 4.473, 19.666], [3.817, 7.79, 19.709], [9.474, 0.911, 21.825], [1.503, 4.407, 22.023], [9.514, 9.659, 23.776], [9.512, 2.659, 23.778], [7.991, 3.788, 16.437], [9.516, 6.156, 23.784], [10.305, 8.364, 17.471], [2.488, 5.213, 15.371], [3.98, 4.178, 16.349], [6.825, 2.56, 17.33], [6.752, 4.408, 22.022], [9.963, 1.019, 15.068], [0.172, 2.791, 20.199], [2.938, 5.929, 20.136], [4.224, 0.906, 21.828], [7.075, 6.156, 23.841], [4.265, 9.658, 23.786], [5.688, 4.185, 17.952], [4.021, 0.837, 16.152], [8.219, 0.907, 23.41], [2.351, 7.753, 18.141], [4.265, 6.154, 23.781], [8.224, 7.906, 23.412], [1.508, 7.906, 22.022], [2.97, 4.404, 23.412], [7.072, 2.658, 23.839], [6.755, 7.905, 22.024], [5.634, 2.658, 22.312], [7.074, 9.655, 23.838], [1.358, 9.528, 18.225], [5.23, 2.527, 15.874], [5.636, 9.655, 22.313], [7.995, 10.072, 19.373], [7.354, 0.634, 17.008], [0.385, 2.657, 22.309], [0.042, 3.652, 14.598], [8.222, 4.407, 23.411], [1.499, 0.906, 22.021], [9.546, 2.319, 13.632], [0.387, 6.158, 22.312], [8.221, 2.582, 19.064], [6.185, 9.63, 18.165], [4.23, 7.912, 21.831], [4.262, 2.656, 23.78], [8.924, 7.875, 19.478], [4.916, 1.051, 18.077], [1.423, 0.59, 10.327], [0.516, 2.511, 16.507], [1.109, 9.656, 13.894], [5.479, 6.184, 20.231], [7.134, 5.882, 16.742], [2.648, 2.425, 16.305], [1.505, 7.634, 14.873], [3.972, 10.374, 14.318], [3.836, 7.786, 16.074], [8.7, 6.516, 14.996], [6.157, 0.824, 12.621], [8.924, 9.824, 16.38], [10.404, 0.722, 17.871], [2.401, 5.85, 13.285], [5.445, 2.654, 20.252], [2.271, 10.177, 16.521], [0.387, 6.275, 16.268], [5.139, 5.798, 15.931]]}, "structure_after_r2SCAN": {"cell_angstrom": [10.5, 10.5, 29.0], "elements": "O Si O Si O O O Si Si Si Si O O O O O O O Si O O O O O O O O Si Si O O O Si Si Si Si O O O O O Si O Si Si O O Si O O O Si Si Si O O Si O O O O O O O O O O Si Si O O Si O O O O Hf O Hf O Hf O O O O O O O Hf O O O O Hf O Hf Hf Hf Hf Hf O O O O O O O O Hf Hf O O O O O O O O Hf Hf O O Hf O Hf O O Hf O Hf O Hf O O Hf O Hf O Hf Hf O Hf O O La O O Dy La O Dy O O O La O O Dy O Dy O O La O", "tags": "11100011011101111000110011011101001011001111000111100000000100000100000112211211111112122112122122112222121111211122211212222222211211212212112211111111111111111111", "positions_angstrom": [[9.177, 7.145, 12.068], [4.905, 0.002, 12.638], [7.019, 2.144, 10.173], [8.991, 2.382, 6.262], [5.299, 9.043, 7.161], [9.316, 6.219, 5.176], [5.191, 9.055, 11.942], [-0.066, 1.375, 10.727], [4.609, 7.704, 7.744], [0.393, 4.534, 10.205], [6.699, 2.257, 11.775], [3.283, 2.333, 10.173], [9.418, 9.768, 7.523], [10.185, 1.064, 12.3], [6.921, 5.568, 9.505], [5.594, 6.422, 11.491], [4.243, 5.136, 9.586], [3.86, 3.095, 8.049], [1.38, 1.75, 6.621], [6.755, 5.609, 5.168], [0.736, 5.754, 11.298], [4.902, 7.574, 9.318], [10.026, 8.776, 5.175], [5.055, 3.831, 5.909], [5.322, 3.118, 11.815], [9.209, 0.945, 9.662], [8.08, 2.36, 7.616], [5.472, 6.151, 9.923], [8.545, 7.352, 13.584], [6.922, 7.623, 13.424], [10.437, 7.407, 7.373], [0.0, 3.041, 10.658], [5.292, 5.45, 5.842], [2.692, 6.386, 6.193], [2.663, 1.068, 9.377], [8.342, 5.941, 8.801], [4.205, 7.136, 13.45], [9.616, 5.289, 9.532], [0.071, 2.704, 6.534], [8.96, 0.892, 5.557], [1.752, 4.371, 9.398], [3.774, 2.625, 11.691], [9.355, 8.64, 14.173], [0.073, 7.342, 11.241], [9.948, 10.167, 6.025], [8.339, 5.241, 7.361], [8.464, 3.611, 5.343], [7.761, 1.4, 8.943], [7.914, 2.869, 12.611], [1.257, 8.076, 12.026], [2.886, 3.727, 12.415], [4.161, 2.634, 6.527], [5.199, 0.071, 7.676], [8.218, 5.172, 5.742], [0.951, 0.298, 6.022], [2.693, 2.35, 5.855], [10.4, 7.28, 5.742], [2.547, 5.174, 7.286], [3.906, 0.121, 8.654], [10.346, 8.191, 9.836], [8.208, 7.57, 8.642], [5.4, 6.366, 7.209], [3.919, 6.022, 5.158], [6.625, 0.3, 8.383], [1.715, 1.569, 8.184], [3.752, 1.026, 12.111], [4.995, 1.237, 6.55], [9.597, 8.398, 8.373], [3.162, 4.442, 8.614], [3.12, 7.67, 7.087], [1.366, 6.71, 5.341], [5.504, 7.588, 12.601], [0.392, 5.323, 19.818], [2.054, 9.137, 23.483], [2.055, 5.64, 23.487], [0.329, 9.222, 19.76], [9.504, 3.782, 19.199], [2.052, 2.137, 23.483], [9.581, 0.438, 19.343], [0.543, 3.766, 17.725], [4.21, 0.639, 19.492], [3.098, 2.312, 19.484], [7.688, 7.74, 17.014], [8.646, 5.204, 18.12], [5.233, 7.267, 17.894], [4.459, 3.89, 21.474], [5.558, 9.176, 19.75], [9.709, 3.895, 21.472], [3.205, 7.388, 23.059], [3.062, 9.442, 19.233], [5.146, 9.142, 16.166], [9.712, 7.387, 21.474], [3.445, 4.144, 17.733], [3.201, 0.388, 23.056], [6.98, 0.39, 21.67], [1.976, 3.992, 19.247], [0.619, 9.138, 21.954], [5.87, 5.639, 21.958], [4.938, 3.992, 19.277], [4.003, 7.349, 19.382], [9.706, 0.394, 21.471], [1.734, 3.89, 21.669], [9.745, 9.142, 23.422], [9.743, 2.142, 23.423], [8.129, 2.945, 15.615], [9.747, 5.639, 23.429], [10.466, 7.89, 17.24], [2.693, 4.938, 15.087], [4.155, 3.762, 15.929], [6.976, 2.034, 16.882], [6.984, 3.891, 21.668], [10.106, 0.699, 14.972], [0.358, 2.258, 19.851], [3.24, 5.448, 19.789], [4.455, 0.389, 21.473], [7.306, 5.639, 23.486], [4.496, 9.14, 23.431], [6.047, 3.754, 17.556], [4.154, 0.408, 15.87], [8.451, 0.39, 23.055], [2.509, 7.286, 17.9], [4.496, 5.637, 23.427], [8.455, 7.388, 23.058], [1.739, 7.389, 21.667], [3.202, 3.887, 23.057], [7.303, 2.141, 23.484], [6.986, 7.388, 21.669], [5.866, 2.14, 21.957], [7.305, 9.138, 23.484], [1.517, 9.053, 17.965], [5.382, 2.076, 15.523], [5.867, 9.138, 21.958], [8.227, 9.581, 18.884], [7.393, 0.085, 16.587], [0.616, 2.14, 21.954], [0.159, 3.44, 14.696], [8.453, 3.89, 23.057], [1.73, 0.389, 21.667], [9.318, 2.279, 13.923], [0.618, 5.64, 21.958], [8.493, 2.105, 18.561], [6.333, 9.093, 17.785], [4.461, 7.395, 21.476], [4.493, 2.139, 23.426], [9.127, 7.348, 19.128], [5.131, 0.633, 17.738], [1.38, 0.592, 10.354], [0.808, 1.997, 16.342], [1.155, 9.511, 13.743], [5.834, 5.63, 19.886], [7.264, 5.579, 16.37], [2.857, 2.044, 15.877], [1.534, 7.245, 14.603], [4.163, 10.145, 14.035], [3.869, 7.262, 15.844], [8.739, 6.132, 14.667], [6.316, 0.808, 12.485], [9.136, 9.442, 16.213], [10.612, 0.224, 17.622], [2.502, 5.805, 13.013], [5.689, 2.154, 19.886], [2.339, 9.834, 16.235], [0.445, 5.704, 15.881], [5.317, 5.363, 15.524]]}, "notes_on_the_results": {"known_limit": "Where our DFT code holds a lanthanide's 4f shell in the core, it uses pslibrary's PAW files with an added f projector. That projector was set by agreement with VASP, so a repeat in VASP isn't wholly independent. "}, "run_times": ["melt and quench of 2 cells with the learned potential PET-MAD, 64 runs (164 atoms): 2,774 to 5,912 s each on 4 vCPUs (AMD EPYC, Intel Xeon).", "r²SCAN relaxation in our DFT code, 128 runs (164 atoms): 111 to 2,070 s each on 16 vCPUs (AMD EPYC, Intel Xeon).", "HSE06 single point in our DFT code, 4 runs (164 atoms): 469 to 1,177 s each on 16 vCPUs (AMD EPYC, Intel Xeon)."]}